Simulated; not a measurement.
{"formula": "Ca2CuN2", "space_group": "I4/mmm", "property": "relaxed structure and formation energy", "method": {"name": "r²SCAN", "program": "dft", "known_error": "On compounds other than oxides and halides in our tests, it missed measured formation enthalpies by 0.06 eV per atom and volumes by 1.6% on average. Its competing phases and elements may have used any of our builds. Put on one zero, their energies agreed within 0.13 meV per atom in nine of ten, but about one magnetic run in fifty ended in another state."}, "notes": ["A learned potential took the relaxation's first steps, and DFT finished it. No distortion of lower symmetry was looked for, except any that an order of spins or orbitals brings, so the crystal may be unstable against one.", "The hull is built from a list of measured and predicted phases of these elements, in the same method. Most of those were relaxed by a learned potential and then loosely by DFT, which in a few left the potential's cell as it was.", "In our tests the cohesive energies of 22 transition metals missed by 0.4 eV per atom on average, and a compound carries its elements' errors in proportion.", "The states at the Fermi level are averaged over about 0.1 eV.", "The formation energy is relative to fcc Ca, fcc Cu and N₂ molecules.", "r²SCAN can give a metal moments that are too large, or that the real one lacks, and can choose the wrong order."], "caution": "Some of these results are doubtful; see the notes after them.", "structure": {"cell": {"a": 3.542, "c": 12.278}, "sites": [["Ca", "4e", 0, 0, 0.3436], ["Cu", "2a", 0, 0, 0], ["N", "4e", 0, 0, 0.1459]], "relaxed_in": "r²SCAN", "before_relaxation": {"source": "a calculated one from the Alexandria database", "space_group": "I4/mmm", "cell": {"a": 3.553, "c": 12.387}, "sites": [["Ca", "4e", 0, 0, 0.3435], ["Cu", "2a", 0, 0, 0], ["N", "4e", 0, 0, 0.1464]]}}, "values": {"formation_energy_eV_per_atom": -0.706, "energy_above_hull_meV_per_atom": 31, "cohesive_energy_eV_per_atom": 4.23, "band_gap_eV": 0.0, "states_at_fermi_level_per_eV_per_atom": 0.52, "unenhanced_sommerfeld_coefficient_mJ_per_K2_per_mol_of_atoms": 1.24, "density_g_per_cm3": 3.7, "volume_Å3_per_atom": 15.4, "magnetic_order": "ferromagnetic", "kind_of_order_is_decided_in_this_method": false, "net_moment_μB_per_formula_unit": 0.97, "dimensions_of_bonding": 3, "is_polar": false, "nearest_neighbours_Å": {"Cu–N": 1.79, "Ca–N": 2.43}, "neighbours": {"Ca": "5 N (1 at 2.43 and 4 at 2.51 Å) [CaN₅ square pyramid]", "Cu": "2 N at 1.79 Å (180° apart)", "N": "1 Cu at 1.79 Å and 5 Ca (1 at 2.43 and 4 at 2.51 Å)"}, "shortest_distances_of_other_pairs_Å": {"Ca–Cu": 3.16, "Ca–Ca": 3.4, "Cu–Cu": 3.54}, "lowest_mixture_of_other_formulas": [{"formula": "CaCuN", "space_group": "P4_2/mmc", "share_of_atoms": 0.6, "formation_energy_eV_per_atom": -0.658, "structure_is_from": "Alexandria"}, {"formula": "CaN", "space_group": "C2/m", "share_of_atoms": 0.4, "formation_energy_eV_per_atom": -0.856, "structure_is_by_analogy": true}], "energy_above_that_mixture_meV_per_atom": 31}, "notes_on_the_results": {"notes": ["Through its 5 N, Ca shares edges with 8 Ca, and corners with 4 Ca (Ca–N–Ca 174°). That count leaves out Cu.", "Learned potentials relaxed some other structures of this formula and put them higher, and DFT didn't calculate them. The nearest is in space group C2/m, and is estimated to lie about 110 meV per atom higher.", "The relaxed crystal is itself among the listed phases, one from Alexandria.", "The magnetic order is undecided, since the lowest states are too close to rank with confidence."]}, "run_times": {"relaxation_and_ground_state": ["The learned potential PET-MAD, first guess at the structure, which DFT may not use (5 atoms): 10 s on 4 vCPUs (AMD EPYC).", "r²SCAN single point, 12 runs: from 6 s (5 atoms, 147 k-points, spin-polarised) to 16 s (10 atoms, 288 k-points, spin-polarised, light settings) on 4 vCPUs (AMD EPYC), summing to 1.9 min.", "r²SCAN single point, 5 runs (spin-polarised): from 11 s (10 atoms, 288 k-points, light settings) to 42 s (20 atoms, 300 k-points) on 16 vCPUs (AMD EPYC), summing to 1.7 min.", "r²SCAN relaxation (5 atoms, 512 k-points, spin-polarised, 4 steps): 13 s on 4 vCPUs (AMD EPYC).", "r²SCAN relaxation, 2 runs (spin-polarised): 12 s (10 atoms, 256 k-points, 5 steps) and 36 s (20 atoms, 300 k-points, 4 steps) on 16 vCPUs (AMD EPYC).", "r²SCAN single point with band energies (5 atoms, 1,200 k-points, bands at 256 k-points, spin-polarised): 13 s on 16 vCPUs (Intel Xeon).", "r²SCAN single point with band energies, 2 runs (5 atoms, 1,200 k-points, spin-polarised): 14 s (bands at 50 k-points) and 14 s (bands at 29 k-points) on 4 vCPUs (AMD EPYC).", "Together these used 54 vCPU-minutes."]}}